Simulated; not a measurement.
{"formula": "Sr2Ag4Zn5", "space_group": "Fmmm", "property": "relaxed structure and formation energy", "method": {"name": "r²SCAN", "program": "dft", "known_error": "On alloys and other crystals with few anions or none in our tests, it missed measured formation enthalpies by 0.05 eV per atom and volumes by 1.5% on average. Its competing phases and elements may have used any of our builds. Put on one zero, their energies agreed within 0.13 meV per atom in nine of ten, but about one magnetic run in fifty ended in another state."}, "notes": ["A learned potential took the relaxation's first steps, and DFT finished it. No distortion of lower symmetry was looked for, except any that an order of spins or orbitals brings, so the crystal may be unstable against one.", "The hull is built from a list of measured and predicted phases of these elements, in the same method. Most of those were relaxed by a learned potential and then loosely by DFT, which in a few left the potential's cell as it was.", "In our tests the cohesive energies of 22 transition metals missed by 0.4 eV per atom on average, and a compound carries its elements' errors in proportion.", "The states at the Fermi level are averaged over about 0.1 eV.", "A label such as Zn1 counts that element's sites, in the structure's order.", "The formation energy is relative to fcc Sr (ferromagnetic in r²SCAN, unlike the real metal; the moments lower that metal by about 8 meV per Sr atom), fcc Ag and hcp Zn.", "Our list of phases has no other structure of this formula, so none was compared."], "structure": {"cell": {"a": 5.57, "b": 9.658, "c": 17.019}, "sites": [["Sr", "8i", 0, 0, 0.3608], ["Ag", "16m", 0, 0.1618, 0.1276], ["Zn", "4a", 0, 0, 0], ["Zn", "8e", 0.25, 0.25, 0], ["Zn", "8f", 0.25, 0.25, 0.25]], "relaxed_in": "r²SCAN", "before_relaxation": {"source": "a calculated one from the Alexandria database", "space_group": "Fmmm", "cell": {"a": 5.629, "b": 9.618, "c": 17.486}, "sites": [["Sr", "8i", 0, 0, 0.3609], ["Ag", "16m", 0, 0.1612, 0.128], ["Zn", "4a", 0, 0, 0], ["Zn", "8e", 0.25, 0.25, 0], ["Zn", "8f", 0.25, 0.25, 0.25]]}}, "values": {"formation_energy_eV_per_atom": -0.198, "energy_above_hull_meV_per_atom": 43, "cohesive_energy_eV_per_atom": 2.24, "band_gap_eV": 0.0, "states_at_fermi_level_per_eV_per_atom": 0.49, "unenhanced_sommerfeld_coefficient_mJ_per_K2_per_mol_of_atoms": 1.14, "density_g_per_cm3": 6.77, "volume_Å3_per_atom": 20.81, "magnetic_order": "none", "dimensions_of_bonding": 3, "is_polar": false, "nearest_neighbours_Å": {"Ag–Zn": 2.65, "Sr–Ag": 3.2}, "neighbours": {"Sr": "6 Ag (4 at 3.20 and 2 at 3.27 Å) and 10 Zn (4 at 3.37 and 6 at 3.66 Å)", "Ag": "5 Zn (2 at 2.65, 1 at 2.68 and 2 at 2.72 Å), 3 Ag (1 at 3.13 and 2 at 3.26 Å) and 3 Sr (2 at 3.20 and 1 at 3.27 Å)", "Zn1": "4 Ag at 2.68 Å, 4 Zn at 2.79 Å and 4 Sr at 3.66 Å [distorted icosahedron]", "Zn2": "4 Ag at 2.72 Å, 4 Zn (2 at 2.78 and 2 at 2.79 Å) and 4 Sr at 3.66 Å [distorted icosahedron]", "Zn3": "4 Ag at 2.65 Å, 2 Zn at 2.78 Å and 4 Sr at 3.37 Å"}, "lowest_mixture_of_other_formulas": [{"formula": "Sr4Zn51", "space_group": "R-3", "share_of_atoms": 0.397, "formation_energy_eV_per_atom": -0.219, "structure_is_from": "the Materials Project"}, {"formula": "Sr2Ag6Zn3", "space_group": "R-3c", "share_of_atoms": 0.318, "formation_energy_eV_per_atom": -0.226, "structure_is_by_analogy": true}, {"formula": "SrAg2", "space_group": "Imma", "share_of_atoms": 0.286, "formation_energy_eV_per_atom": -0.287, "structure_is_from": "the Materials Project"}], "energy_above_that_mixture_meV_per_atom": 43}, "notes_on_the_results": {"notes": ["No lower state came from starting with parallel spins."]}, "run_times": {"relaxation_and_ground_state": ["The learned potential PET-MAD, first guess at the structure, which DFT may not use (11 atoms): 15 s on 4 vCPUs (AMD EPYC).", "r²SCAN single point, 5 runs (11 atoms): from 14 s (160 k-points, light settings) to 29 s (375 k-points) on 4 vCPUs (AMD EPYC), summing to 1.8 min.", "r²SCAN relaxation (11 atoms, 192 k-points, 6 steps): 15 s on 16 vCPUs (AMD EPYC).", "r²SCAN single point with band energies (11 atoms, 192 k-points, bands at 200 k-points): 16 s on 16 vCPUs (AMD EPYC).", "Together these used 16 vCPU-minutes."]}}